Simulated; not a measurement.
{"material": "amorphous Si₇₂Mg₂₈ oxynitride with 41% N", "family": "silicate glasses and oxynitrides", "design": {"base": "Si", "second": "Mg", "second_percent": 28, "third": null, "third_percent": 0, "fourth": null, "fourth_percent": 0, "nitrogen": 41}, "nominal_atomic_percent": {"Mg": 11.54, "N": 24.11, "O": 34.69, "Si": 29.66}, "method": "One cell of this glass, which learned potentials quenched from the melt and DFT then relaxed. One cell's values scatter about the glass's. Springs kept the hot anions from pairing. So fast a quench leaves more disorder than a real glass has, and the composition may really crystallise or unmix. VASP then calculated the cells in r²SCAN+rVV10 at one k-point, without spin. A cell counts as relaxed if no force is over 0.15 eV/Å. A learned potential proposes how the ions follow a strain or a field, and directions in which it slides are pinned. That can leave one cell's modulus a fifth too high. The moduli are Voigt's averages, an upper bound. Neighbours are counted within 1.32 times the cation's usual distance to its three nearest anions, and their means are over the cations. The mean bond length averages each kind of bond's median. The formation energy is from the elements' crystals and molecules, whose runs had their own cutoff and k-meshes, with no correction. The electrons' responses are plain r²SCAN's. The spectrum is of independent electrons on a finer mesh, with the empty bands raised by HSE06's shift. Tauc's line is fitted where α is 30,000 to 200,000 per cm, and no gap is given where it ends well below the cells' lowest transitions. The index is at 633 nm, from ε∞ in a finite field, with that spectrum's dispersion.", "check_against_measurements": {"summary": "Against measurements on dense films and bulk glasses of oxides and oxynitrides, this method's mean error, and its root-mean-square error in a change, were: density 1% low and 5% (45 cases); Young's modulus 18% low and 21% (29 cases); index 1% high and 3% (34 cases); dielectric constant κ 3% low and 37% (76 cases); Tauc gap 13% low and 23% (31 cases, and 1 with no value). Over amorphous materials of all sorts, they were 1% high and 2% for 50 bond lengths, and 1% high and 13% for 53 coordination numbers. No formation energy or thermal conductivity was compared.", "properties": {"density": {"bar": "met", "least_change_taken_as_resolved": "12%"}, "Young's modulus": {"bar": "missed, with an error in a change of 21% (23% among films), against a bar of 11% and 64% for predicting no change", "least_change_taken_as_resolved": "26%"}, "refractive index": {"bar": "missed, with an error in a change of 4.1% among films, against a bar of 3.5% and 19% for predicting no change", "least_change_taken_as_resolved": "7%"}, "dielectric constant κ": {"bar": "missed, with an error in a change of 37% (45% among films), against a bar of 15% and 90% for predicting no change", "least_change_taken_as_resolved": "45%"}, "Tauc gap": {"bar": "missed, with an error in a change of 23%, against a bar of 9% and 39% for predicting no change", "least_change_taken_as_resolved": "26%"}, "mean bond length": {"bar": "missed, with an error in a change of 2.7% among films, against a bar of 2% and 22% for predicting no change", "least_change_taken_as_resolved": "4%"}, "mean coordination number": {"bar": "missed, with an error in a change of 13% (15% among films), against a bar of 10% and 69% for predicting no change", "least_change_taken_as_resolved": "17%"}}}, "atoms_in_the_cell": {"Mg": 11, "N": 24, "O": 35, "Si": 30}, "density_g_per_cm3": 2.807, "youngs_modulus_gpa": 153.62, "mean_coordination": 4.146, "mean_bond_length_angstrom": 1.792, "formation_energy_ev_per_atom": -2.163, "static_dielectric_constant": 7.352, "refractive_index": 1.746, "tauc_gap_ev": 5.533, "bulk_modulus_gpa": 109.887, "shear_modulus_gpa": 60.623, "electronic_dielectric_constant": 2.988, "hse06_gap_between_levels_at_gamma_ev": 4.724, "failures": [], "structure_from_the_learned_potential": {"cubic_cell_side_angstrom": 10.593, "positions_angstrom": {"Mg": [[7.864, 1.405, 1.541], [5.655, 6.241, 3.126], [0.232, 8.571, 5.373], [2.205, 5.967, 9.539], [5.307, 2.619, 10.551], [10.569, 8.128, 9.876], [6.749, 5.563, 5.529], [4.117, 2.457, 6.742], [5.512, 0.803, 4.408], [7.817, 9.855, 9.29], [0.903, 9.848, 1.951]], "N": [[4.523, 3.018, 1.902], [1.459, 0.824, 4.822], [2.777, 9.39, 1.456], [5.924, 4.339, 3.989], [2.448, 1.607, 7.517], [3.735, 2.619, 4.585], [1.932, 2.141, 2.332], [3.82, 8.37, 7.472], [10.008, 1.403, 1.394], [10.355, 2.794, 3.937], [10.034, 7.077, 6.482], [1.249, 9.543, 6.887], [1.942, 6.618, 7.378], [3.562, 5.373, 3.15], [4.234, 5.697, 8.438], [5.415, 5.806, 1.226], [6.18, 9.696, 5.497], [8.519, 5.747, 0.843], [6.066, 1.68, 6.314], [6.7, 4.761, 9.65], [8.096, 3.58, 5.23], [1.927, 8.332, 9.491], [8.126, 2.723, 7.919], [10.345, 1.36, 6.572]], "O": [[6.013, 9.955, 8.238], [5.432, 9.023, 2.253], [6.846, 1.707, 3.324], [0.304, 6.142, 10.067], [3.777, 0.165, 3.527], [8.655, 8.737, 4.992], [8.093, 0.108, 7.283], [7.373, 7.377, 6.798], [3.547, 8.024, 3.718], [1.523, 6.657, 4.797], [10.296, 9.64, 0.405], [1.216, 0.876, 9.859], [8.766, 5.929, 8.587], [4.932, 3.04, 8.613], [10.583, 8.99, 3.405], [7.073, 10.336, 0.473], [9.016, 8.442, 8.697], [4.036, 6.253, 5.632], [0.207, 4.602, 5.906], [7.998, 9.18, 2.495], [6.634, 7.15, 4.418], [9.351, 0.788, 9.266], [10.576, 4.118, 1.7], [3.28, 2.113, 10.365], [8.066, 3.601, 2.372], [4.59, 8.499, 10.093], [2.75, 4.435, 0.633], [7.218, 2.311, 10.516], [2.971, 6.816, 0.724], [3.72, 0.008, 9.124], [9.238, 0.455, 4.122], [9.39, 5.342, 3.668], [6.233, 4.394, 6.969], [9.383, 3.812, 9.885], [7.003, 7.714, 0.378]], "Si": [[7.114, 8.32, 5.409], [5.436, 4.572, 8.483], [4.563, 9.304, 8.678], [0.242, 2.592, 2.275], [7.119, 3.008, 6.592], [3.864, 9.296, 2.704], [0.748, 6.128, 6.228], [3.019, 2.871, 1.206], [3.085, 6.569, 4.301], [6.527, 0.099, 6.782], [3.058, 8.381, 0.146], [7.172, 3.246, 3.71], [2.693, 1.504, 3.835], [9.481, 5.436, 9.977], [6.814, 6.014, 0.353], [2.079, 8.42, 7.809], [6.811, 9.023, 1.351], [3.765, 5.548, 1.395], [1.402, 0.622, 6.618], [8.85, 7.245, 7.616], [7.85, 3.386, 9.504], [9.152, 4.81, 2.115], [9.11, 1.323, 7.721], [10.4, 1.361, 4.846], [2.628, 1.191, 9.139], [4.418, 3.736, 3.462], [10.38, 0.604, 10.548], [9.718, 4.133, 4.773], [3.692, 6.66, 7.207], [9.073, 9.502, 3.628]]}}, "structure_relaxed_by_dft": {"cubic_cell_side_angstrom": 10.587, "positions_angstrom": {"Mg": [[7.865, 1.431, 1.541], [5.661, 6.203, 3.125], [0.226, 8.571, 5.364], [2.208, 5.956, 9.542], [5.293, 2.537, 10.549], [10.556, 8.124, 9.87], [6.734, 5.559, 5.535], [4.122, 2.469, 6.739], [5.513, 0.799, 4.407], [7.816, 9.856, 9.284], [0.894, 9.805, 1.954]], "N": [[4.525, 2.996, 1.901], [1.454, 0.829, 4.816], [2.774, 9.397, 1.456], [5.923, 4.326, 3.995], [2.445, 1.614, 7.509], [3.741, 2.609, 4.589], [1.932, 2.152, 2.336], [3.826, 8.353, 7.466], [10.003, 1.423, 1.382], [10.345, 2.796, 3.934], [10.02, 7.075, 6.46], [1.259, 9.535, 6.872], [1.939, 6.619, 7.369], [3.569, 5.367, 3.142], [4.204, 5.663, 8.432], [5.415, 5.821, 1.215], [6.166, 9.69, 5.493], [8.518, 5.75, 0.842], [6.062, 1.681, 6.311], [6.71, 4.785, 9.631], [8.095, 3.58, 5.238], [1.923, 8.335, 9.482], [8.122, 2.724, 7.919], [10.335, 1.353, 6.569]], "O": [[6.021, 9.93, 8.235], [5.429, 9.052, 2.252], [6.846, 1.701, 3.321], [0.314, 6.145, 10.072], [3.775, 0.165, 3.538], [8.631, 8.735, 4.992], [8.085, 0.112, 7.279], [7.358, 7.361, 6.793], [3.55, 8.022, 3.716], [1.524, 6.65, 4.786], [10.28, 9.632, 0.415], [1.216, 0.846, 9.841], [8.78, 5.927, 8.577], [4.948, 3.022, 8.631], [10.568, 8.971, 3.407], [7.066, 10.355, 0.468], [9.01, 8.444, 8.683], [4.031, 6.232, 5.627], [0.219, 4.595, 5.907], [7.986, 9.177, 2.492], [6.622, 7.137, 4.408], [9.344, 0.783, 9.265], [10.58, 4.134, 1.706], [3.265, 2.102, 10.36], [8.068, 3.607, 2.373], [4.584, 8.497, 10.092], [2.76, 4.434, 0.628], [7.211, 2.328, 10.517], [2.959, 6.82, 0.724], [3.733, 0.016, 9.1], [9.236, 0.453, 4.119], [9.386, 5.348, 3.675], [6.214, 4.386, 6.97], [9.385, 3.812, 9.878], [7.004, 7.73, 0.371]], "Si": [[7.092, 8.311, 5.403], [5.429, 4.564, 8.493], [4.566, 9.291, 8.669], [0.242, 2.601, 2.273], [7.111, 3.005, 6.595], [3.861, 9.297, 2.706], [0.746, 6.129, 6.222], [3.019, 2.87, 1.204], [3.089, 6.562, 4.292], [6.518, 0.097, 6.778], [3.046, 8.384, 0.145], [7.176, 3.241, 3.713], [2.69, 1.506, 3.834], [9.484, 5.436, 9.976], [6.815, 6.024, 0.34], [2.083, 8.416, 7.802], [6.803, 9.037, 1.346], [3.766, 5.561, 1.39], [1.403, 0.622, 6.608], [8.844, 7.241, 7.603], [7.844, 3.394, 9.499], [9.152, 4.823, 2.118], [9.104, 1.325, 7.722], [10.39, 1.366, 4.844], [2.625, 1.186, 9.127], [4.42, 3.72, 3.463], [10.377, 0.603, 10.545], [9.714, 4.131, 4.777], [3.687, 6.642, 7.203], [9.058, 9.494, 3.628]]}}, "run_times": ["melt and quench on the learned potential PET-MAD-S 1.6 (with VASP's single points, to correct its pressure), 6 runs (99 to 100 atoms): 3,781 to 4,730 s each on 4 vCPUs (AMD EPYC, Intel Xeon).", "r²SCAN+rVV10 relaxation in VASP, 6 runs (99 to 100 atoms): 192 to 277 s each on 16 vCPUs (AMD EPYC, Intel Xeon).", "r²SCAN response to a field in VASP, 4 runs (99 to 100 atoms): 382 to 1,241 s each on 16 vCPUs (AMD EPYC, Intel Xeon).", "r²SCAN+rVV10 force constants in VASP, 4 runs (99 to 100 atoms): 522 to 583 s each on 16 vCPUs (AMD EPYC).", "r²SCAN+rVV10 elastic constants in VASP, 6 runs (99 to 100 atoms): 521 to 1,334 s each on 16 vCPUs (AMD EPYC).", "HSE06 levels in VASP, 4 runs (99 to 100 atoms): 76 to 170 s each on 16 vCPUs (AMD EPYC, Intel Xeon).", "r²SCAN optical spectrum in VASP, 4 runs (99 to 100 atoms): 267 to 657 s each on 16 vCPUs (AMD EPYC, Intel Xeon)."]}